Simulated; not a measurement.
{"formula": "MnCoRhSn", "space_group": "F-43m", "property": "magnetic ground state among collinear orders", "method": {"name": "r²SCAN", "program": "dft", "known_error": "On metals of V to Ni other than oxides and halides in our tests, it told rightly whether a magnet has a net moment or is an antiferromagnet in 82 of 96, made strong magnets' net moments 14% too large on average, and gave moments to 13 of 22 that have no magnetic order. Its competing phases and elements may have used any of our builds. Put on one zero, their energies agreed within 0.13 meV per atom in nine of ten, but about one magnetic run in fifty ended in another state."}, "notes": ["The moments are spins alone, and a site's is that within a sphere whose radius is about 0.4 of its atom's shortest bond.", "The values with spin–orbit coupling rest on a further run, with no atom moved and the spins started along c. All the others leave it out.", "The polarisation is averaged over about 0.1 eV.", "Moments that are too large can reverse the polarisation's sign, as they do in iron.", "r²SCAN puts the magnetic metals Cr, Fe and Co too low in energy beside many of their compounds, so one that has been made can seem unstable, most of all where that element is among its competing phases.", "In our tests r²SCAN made most magnetic metals' net moments too large, a few by over half. A weak moment can be several times too large, and even a large one may not be real."], "caution": "Some of these results are doubtful; see the notes after them.", "structure": {"cell": {"a": 6.137}, "sites": [["Mn", "4a", 0, 0, 0], ["Co", "4c", 0.25, 0.25, 0.25], ["Rh", "4d", 0.75, 0.75, 0.75], ["Sn", "4b", 0.5, 0.5, 0.5]], "relaxed_in": "r²SCAN", "starting_structure": "a calculated one from the Materials Project"}, "values": {"magnetic_order": "ferromagnetic", "kind_of_order_is_decided_in_this_method": true, "net_moment_μB_per_formula_unit": 5.17, "magnetisation_T": 1.04, "site_moments_μB": {"Mn": 3.72, "Co": 1.4, "Rh": 0.28, "Sn": -0.05}, "spin_polarisation_at_fermi_level_percent": 43, "with_spin_orbit": {"sizes_of_spin_moments_μB": {"Mn": 3.72, "Co": 1.4, "Rh": 0.28}, "net_spin_moment_μB_per_formula_unit": 5.16}, "without_it_on_the_same_k_points": {"sizes_of_spin_moments_μB": {"Mn": 3.72, "Co": 1.4, "Rh": 0.28}, "net_spin_moment_μB_per_formula_unit": 5.17}, "list_of_orders": [{"order": "parallel spins", "energy_meV_per_magnetic_atom": 0}, {"order": "spins opposed in 1/4 of the Co–Mn pairs at 2.66 Å, none of the Co–Co pairs at 4.34 Å and 1/4 of the Co–Mn pairs at 5.09 Å", "energy_meV_per_magnetic_atom": 105}, {"order": "spins opposed in 1/4 of the Co–Mn pairs at 2.66 Å, half of the Co–Co pairs at 4.34 Å and 7/12 of the Co–Mn pairs at 5.09 Å", "energy_meV_per_magnetic_atom": 121}, {"order": "Co opposed to Mn (spins opposed in all of the Co–Mn pairs at 2.66 Å, none of the Co–Co pairs at 4.34 Å and all of the Co–Mn pairs at 5.09 Å)", "energy_meV_per_magnetic_atom": 323}]}, "measured": ["Measured: saturation moment per atom 1.208 μB (5 K, SQUID magnetometry)."], "ground_state": {"method": "r²SCAN", "program": "dft", "energy_above_hull_meV_per_atom": 3}, "notes_on_the_results": {"notes": ["By their coarse meshes of k-points, the list's energies can be several meV off.", "This is the lowest state found from eight collinear starts. The list's distances and energies, per Mn or Co atom, are from rougher runs with fewer k-points, on the structure relaxed from parallel spins. With the two compared states relaxed and with the full k-points, the best other state of short period (spins opposed in half of the Co–Mn pairs at 2.66 Å, 2/3 of Co–Co at 4.34 Å and half of Co–Mn at 5.09 Å) lies 145 meV per Mn or Co atom higher. An order that turns over less often, as with two layers up and two down, or unevenly, as with one spin in four, lies closer to parallel spins, at +105 meV per Mn or Co atom in the rougher runs, but isn't counted as the best other state. At least one more order whose period is longer than the shortest in its direction lies closer too, and isn't counted either. The list leaves out further states, from +156 up."]}}